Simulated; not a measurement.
{"formula": "Mg2Rh3Zn", "space_group": "Cmmm", "property": "surface energy and work function", "of": {"face": "(0 0 1)", "termination": "half a plane of Rh, with Mg2Zn at 1.54 Å beneath it as cut"}, "method": {"name": "r²SCAN on a slab", "program": "dft", "known_error": "In our r²SCAN tests, work functions were 0.2 eV too low on average and up to 0.7 (37 faces of 16 crystals), and five elements' mean surface energies within 21% of measurement; compounds' are untested."}, "notes": ["The surface stress is rough: in our test on one face of a metal, it went from 0.8 to 1.9 N/m with the mesh and the thickness.", "The cut leaves half of one plane on each side, and a face that ends in a whole plane can have very different values.", "The cut breaks 28.8 Mg–Rh (2.64 to 2.69 Å), 18.0 Rh–Rh (3.07 to 3.14 Å), 14.4 Rh–Zn (2.59 to 2.64 Å) and 7.2 Mg–Mg (3.07 Å) bonds per nm², for the two new faces together.", "The slab is bare and stoichiometric. A learned potential (PET-OMat) chose its cut and starting positions, from which r²SCAN relaxed it. A reconstruction may have been missed, and no other thickness was tried."], "structure": {"cell": {"a": 4.298, "b": 12.919, "c": 3.07}, "sites": [["Mg", "4i", 0, 0.3325, 0], ["Rh", "2c", 0.5, 0, 0.5], ["Rh", "4j", 0, 0.1615, 0.5], ["Zn", "2a", 0, 0, 0]], "relaxed_in": "r²SCAN", "starting_structure": "a calculated one from the Alexandria database", "slab": {"atoms": 60, "thickness_A": 15.4, "surface_cell": {"a": 4.3, "b": 12.92, "gamma": 90.0}}}, "values": {"surface_energy_J_per_m2": 1.99, "work_function_eV": 4.01, "tensile_surface_stress_averaged_over_directions_N_per_m": 0.3, "outer_atoms_move_out_from_slab_middle_A": {"Rh": {"least": -0.35, "greatest": -0.06}}}, "ground_state": {"method": "r²SCAN", "program": "dft", "energy_above_hull_meV_per_atom": 0, "magnetic_order": "none"}, "notes_on_the_results": {"notes": ["Another cut of this face gives 1.94 J/m², as the mean of its two sides."]}, "run_times": {"this_property": ["The learned potential PET-OMat, first guess at the structure, which DFT may not use (6 atoms): 6 s on 4 vCPUs (Intel Xeon).", "The learned potential PET-OMat, screening and relaxations of candidate slabs, 3 runs (at most 112 atoms): from 44 s (1 face) to 2.4 min (13 faces) on 16 vCPUs, summing to 4.0 min.", "r²SCAN relaxation in a fixed cell, 5 runs (cell with vacuum): from 8 s (12 atoms, 108 k-points, 4 steps) to 1.8 min (60 atoms, 27 k-points, 7 steps) on 16 vCPUs, summing to 4.8 min.", "r²SCAN single point, 3 runs: from 40 s (12 atoms, 234 k-points, cell with vacuum) to 46 s (6 atoms, 2,304 k-points) on 4 vCPUs (Intel Xeon), summing to 2.2 min.", "r²SCAN single point, 7 runs: from 11 s (6 atoms, 2,574 k-points) to 2.8 min (60 atoms, 65 k-points, cell with vacuum) on 16 vCPUs, summing to 9.1 min.", "Together these used 4.9 vCPU-hours.", "These runs were for 5 cuts of its faces together."]}}